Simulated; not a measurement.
{"formula": "BiAlV2O8", "space_group": "P-3m1", "property": "band gap", "method": {"name": "HSE06, without phonons or spin–orbit coupling, but for the values that name the coupling", "program": "dft", "known_error": "In our tests on 25 oxides of early transition metals to which it gave 2 to 4 eV, HSE06 missed the measured gap, mostly an edge of absorption, by 0.4 eV on average, and was usually too wide."}, "notes": ["The change that spin–orbit coupling makes to the gap is from HSE06 made self-consistent with it."], "structure": {"cell": {"a": 5.452, "c": 6.202}, "sites": [["Bi", "1a", 0, 0, 0], ["Al", "1b", 0, 0, 0.5], ["V", "2d", "1/3", "2/3", 0.232], ["O", "2d", "1/3", "2/3", 0.969], ["O", "6i", 0.1564, 0.8436, 0.3095]], "relaxed_in": "r²SCAN", "starting_structure": "a calculated one from the Alexandria database"}, "values": {"band_gap_eV": 3.91, "gap_type": "indirect", "valence_top_at": "H", "conduction_bottom_at": "A", "least_direct_gap_eV": 4.09, "least_direct_gap_at": "A", "band_gap_with_spin_orbit_eV": 3.25, "least_direct_gap_with_spin_orbit_eV": 3.42}, "ground_state": {"method": "r²SCAN", "program": "dft", "energy_above_hull_meV_per_atom": 74, "band_gap_eV": 2.97, "band_gap_with_spin_orbit_eV": 2.41, "magnetic_order": "none"}, "run_times": {"this_property": ["HSE06 single point (12 atoms, 72 k-points): 13 s on 16 vCPUs (AMD EPYC).", "HSE06 single point with band energies (12 atoms, 3×3×3 k-mesh, bands at 2 k-points): 11 s on 16 vCPUs (AMD EPYC).", "HSE06+SOC single point with band energies (12 atoms, 3×3×3 k-mesh, bands at 2 k-points): 67 s on 16 vCPUs (AMD EPYC).", "Together these used 24 vCPU-minutes."]}}